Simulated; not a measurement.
{"formula": "MnInAlTe4", "space_group": "I-4", "property": "refractive index and optical absorption", "method": {"name": "r²SCAN+rVV10 by independent particles, moved to HSE06's gap, without excitons, local fields, phonons or spin–orbit coupling", "program": "dft", "known_error": "We have no test on magnets, and in our tests on 54 other crystals with direct gaps over 1.2 eV, it missed the refractive index measured below the gap by 3% on average."}, "notes": ["In a magnet one shift for all transitions is crude, and those within an ion's own shell, which colour many such crystals, are missing. If p, d or f levels of Te form a band edge, spin–orbit coupling mixes them, which can shrink the spread between polarisations.", "The onsets share the error of HSE06's gap. In our tests on eight chalcogenides of divalent manganese, HSE06 missed the measured gap by 0.3 eV on average, and was about 1 eV too narrow in the one oxide.", "The remaining notes are on the crystal's structure and ground state.", "Without a U, the gap in r²SCAN+rVV10 of a compound with moments on an open d shell can be several times too narrow.", "With spin–orbit coupling a gap in r²SCAN+rVV10 is usually too narrow, so it needn't be nearer the real one than the gap without.", "r²SCAN+rVV10 can choose the wrong magnetic order, or give one to a crystal that really has none."], "caution": "Some of these results are doubtful; see the notes after them.", "values": {"refractive_index_at_long_wavelengths": 2.72, "electronic_permittivity": 7.38, "refractive_index_at_589_nm": 3.1, "refractive_index_at_589_nm_by_polarisation": {"across c": 3.11, "along c": 3.09}, "birefringence_at_long_wavelengths": 0.003, "birefringence_at_589_nm": 0.045, "abbe_number": null, "onset_of_direct_absorption_at_1_per_μm_eV": 2.23, "onset_above_band_gap_eV": 0.28, "onset_of_direct_absorption_at_10_per_μm_eV": 2.71, "direct_absorption_at_589_nm_per_μm": 0, "efficiency_of_an_ideal_solar_cell_0.5_μm_thick_by_direct_absorption_percent": 15.6}, "structure": {"cell": {"a": 6.228, "c": 11.97}, "sites": [["Mn", "2a", 0, 0, 0], ["In", "2b", 0, 0, 0.5], ["Al", "2c", 0, 0.5, 0.25], ["Te", "8g", 0.2363, 0.2533, 0.8603]], "relaxed_in": "r²SCAN+rVV10", "starting_structure": "a calculated one, made by putting other elements into a structure from the Materials Project or the Crystallography Open Database and relaxing it with the learned potential PET-OMat"}, "ground_state": {"method": "r²SCAN+rVV10", "program": "dft", "energy_above_hull_meV_per_atom": 0, "magnetic_order": "antiferromagnetic"}, "notes_on_the_results": {"notes": ["Every transition is moved up by 0.55 eV, which makes the least direct gap 2.16 eV, as in HSE06. The band gap in HSE06 is 1.95 eV, and without phonons nothing is absorbed between the two.", "The transition across r²SCAN+rVV10's least direct gap is allowed: its Kane energy 2|p|²/m is 1.05 eV, as a mean over polarisations (1.5 across c and 0.22 along c). Another strong transition lies only 0.10 eV higher, and isn't counted.", "Some polarisation reaches 1 per μm at 2.17 eV, and at 2.33 eV all of them do, a spread of 0.16 eV. By axis, it is first reached at 2.20 eV across c and 2.31 eV along c.", "Up to 9 eV, the mean ε₂, smoothed, has a peak of 11 at 5.5 eV.", "The mean index rises by 0.3624 from 656 to 486 nm, for an Abbe number of 5.8, which doesn't count, since the crystal absorbs at or near those wavelengths.", "Sunlight (AM1.5G) offers 15.8 mA/cm² above the band gap of 1.95 eV, of which a film 500 nm thick on a mirror, with no reflection at its front, absorbs 10.3 by direct transitions. With only the radiative loss of a perfect absorber with that gap, a film's efficiency would be 15.6%.", "The order of its spins splits polarisations that the given structure makes alike, so the spread of the onsets is unsure, and the birefringence may owe something to that order.", "Spin–orbit coupling, which is left out, narrows the band gap by an estimated 0.16 eV, and may move the onsets by as much. The absorption at 589 nm could then be much stronger."]}, "run_times": {"this_property": ["HSE06 single point with band energies (14 atoms, 18 k-points, bands at 6 k-points, spin-polarised): 77 s on 16 vCPUs (AMD EPYC).", "r²SCAN+rVV10 single point with independent-particle optics, 2 runs (14 atoms, 108 k-points, spin-polarised): 1.7 min (1 k-point for the optics, 38 empty bands) and 37 min (90 empty bands) on 16 vCPUs (AMD EPYC).", "Together these used 11 vCPU-hours."]}}